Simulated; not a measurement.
{"formula": "Rb3CeBi2Te6", "space_group": "C2/m", "property": "effective masses", "method": {"name": "r²SCAN+rVV10 without spin–orbit coupling or phonons, as the bare bands' conductivity masses, averaged over each edge's carriers at 300 K", "program": "The DFT code and BoltzTraP2 26.3.1"}, "notes": ["A carrier's mass is the harmonic mean over directions.", "The distance to the next band is the least at one k-point, among the states within 0.1 eV of the edge.", "The masses are averaged over magnetic domains.", "The moments are held in their order, which a real crystal may have lost at 300 K. Another order, even of nearly the same energy, can halve or double a heavy mass.", "Values are capped at 50 mₑ. A heavier mass is only rough, and the interpolation's noise can make it far too light.", "The remaining notes are on the crystal's structure and ground state.", "r²SCAN leaves the 4f electron of trivalent Ce at the Fermi level, which can make an insulator a metal. A partly filled 4f shell has several states in r²SCAN, and a calculation can end in one that is up to 0.1 eV per atom above the lowest.", "The ground state's band edges weren't searched for again with spin–orbit coupling, so its gap with that may be too wide. The ground state's two gaps alone don't show whether spin–orbit coupling has inverted the bands.", "With spin–orbit coupling a gap in r²SCAN+rVV10 is usually too narrow, unless the bands are inverted, so it needn't be nearer the real one than the gap without.", "r²SCAN+rVV10 can choose the wrong magnetic order, or give one to a crystal that really has none."], "caution": "Some of these results are doubtful; see the notes after them.", "values": {"electron_mass_mₑ": 29, "electron_masses_by_direction_mₑ": {"along b": 17, "along a": 24, "normal to the ab plane": "over 50"}, "electron_density_of_states_mass_mₑ": 11, "effective_density_of_conduction_states_at_300_K_per_cm3": 8.6e+20, "distance_to_the_next_conduction_band_of_its_spin_eV": 0.0, "hole_mass_mₑ": "over 50", "hole_masses_by_direction_mₑ": {"at 11° from [10−1]": "over 50", "at 18° from [101]": "over 50", "along b": "over 50"}, "hole_density_of_states_mass_mₑ": 19, "effective_density_of_valence_states_at_300_K_per_cm3": 2e+21, "distance_to_the_next_valence_band_of_its_spin_eV": 0.97}, "structure": {"cell": {"a": 7.978, "b": 13.819, "c": 8.86, "beta": 107.48}, "sites": [["Rb", "2a", 0, 0, 0], ["Rb", "4g", 0, 0.3345, 0], ["Ce", "2d", 0, 0.5, 0.5], ["Bi", "4h", 0, 0.1668, 0.5], ["Te", "4i", 0.23, 0, 0.7058], ["Te", "8j", 0.2382, 0.3307, 0.7063]], "relaxed_in": "r²SCAN+rVV10", "starting_structure": "a calculated one from the Alexandria database"}, "ground_state": {"method": "r²SCAN+rVV10", "program": "dft", "energy_above_hull_meV_per_atom": 6, "magnetic_order": "antiferromagnetic", "kind_of_order_is_decided_in_this_method": false}, "notes_on_the_results": {"notes": ["Spin–orbit coupling, which is left out, takes much of r²SCAN+rVV10's gap, so the real masses may be far from these, and even several times lighter.", "Electrons: 17.3 mₑ along b, 24.2 along a and 310 normal to the ab plane, with a harmonic mean of 29.4. Their density-of-states mass, with all bands and valleys, is 10.6 mₑ. At the edge's own wavevector, the next band of its spin lies 0.04 eV higher. Among the states within 0.1 eV of the edge, that vertical distance falls to zero.", "Holes: 20000 mₑ at 11° from [10−1], 37000 at 18° from [101] and 61000 along b, with a harmonic mean of 32000. Their density-of-states mass, with all bands and valleys, is 18.8 mₑ. At the edge's own wavevector, the next band of its spin lies 1.00 eV lower. Among the states within 0.1 eV of the edge, that vertical distance falls to about 0.97 eV.", "The gap of these bands, 1.08 eV, is well under HSE06's, 2.40, so their edges may be other states than the real ones, or have other shapes.", "The conduction band may be cerium's 4f, which r²SCAN misplaces.", "The magnetic cell is twice as large as the crystal's primitive cell. That folds the bands, so the next band can be the same one, brought from another wavevector.", "The remaining notes are on the crystal's structure and ground state.", "The magnetic order is undecided, since the states that were compared may fill their orbitals differently.", "Beside the open 4f shell of trivalent Ce, the gap in r²SCAN+rVV10 usually opens at the 4f levels, and one of this size was typically a third of HSE06's in our tests."], "on_the_method": {"known_error": "We have no test on magnets or on bands as narrow as its electrons' and holes', whose masses depend strongly on the functional, and whose real carriers often hop as small polarons."}}, "run_times": {"this_property": ["r²SCAN+rVV10 single point with band energies, 5 runs (24 atoms, 48 k-points, spin-polarised): from 3.7 min (bands at 141 k-points) to 9.9 min (bands at 320 k-points) on 16 vCPUs (Intel Xeon), summing to 32 min.", "BoltzTraP2, band interpolation and Boltzmann transport (24 atoms, 14 bands, 322 irreducible k-points): 5 s on 4 vCPUs (AMD EPYC).", "Together these used 8.6 vCPU-hours."]}}